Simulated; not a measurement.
{"property": "capture of carriers at a defect's level", "host": "wurtzite GaN", "formula": "GaN", "space_group": "P6_3mc", "defect": "Li on a site of Ga next to P on a site of N", "symbol": "Li_Ga–P_N", "level": "(+1/0)", "series": ["Capture at the levels of Li_Ga–P_N in wurtzite GaN", "Capture at the (+1/0) level of Li_Ga in wurtzite GaN, alone and with a neighbouring defect", "Capture at the (+1/0) level of P_N in wurtzite GaN, alone and with a neighbouring defect"], "method": "Every value is calculated by DFT, and not measured, in our plane-wave PAW DFT code. Each is under its method's name: the screened hybrid HSE06; DD-r²SCAN, which is r²SCAN with a share of 1/ε∞ = 0.184 of unscreened exact exchange; the middle-range hybrid HISS; or plain r²SCAN, whose gap is too narrow. The cell has 156 sites, on r²SCAN's lattice, with one mean-value k-point and smooth cutoffs centred on 480 eV (HSE06 and HISS) and 510 eV (DD-r²SCAN and r²SCAN). Each charge's start came from a search of many sites, shapes and spins in r²SCAN and HSE06, on an earlier build. HSE06 relaxed those starts. To find two states that a downhill path joins, one charge's structure is then given the other charge and relaxed. Each method relaxed both states at those spins, and followed each along the line through the minima, with closed shells kept unpolarised. Lower electronic states were searched for at both minima's structures, and not at the other points. The points take a looser SCF tolerance than the default, which moved a test's energy by under 0.2 meV. Where the carrier leaves its orbital on the defect, the difference of the two curves is extended as a straight line. Levels have Kumagai and Oba's correction (Phys. Rev. B 89, 195205), and count from that method's own band edges. The ions beyond the cell are added, as a second vibration that a point charge displaces, to the relaxation energies, Huang–Rhys factors, light, barriers and cross-sections. Cross-sections follow Alkauskas, Yan and Van de Walle (Phys. Rev. B 90, 075202), on each method's anharmonic curves. All take HSE06's electron–phonon coupling with the bands within 26 meV of the edge, uncorrected for the cell's charge, and a point charge's Sommerfeld factor at HSE06's harmonic mean mass. That analysis is by our own code. There is no spin–orbit coupling, dispersion term, vibrational entropy or narrowing of the gap by vibrations.", "lab_check": {"result": "This kind missed most of the marks that were set before it was compared with measurements. Only its levels passed. The figures are HSE06's, mostly for Si, Ge and GaN, and no gate oxide or silicon nitride was checked.", "levels": "Passed in HSE06 and DD-r²SCAN, and missed in the other two. 55 of 57 were found, and missed by 0.13 eV on average (10% of the gap), and by up to 0.67. DD-r²SCAN's missed by 0.13, HISS's by 0.18 and r²SCAN's by 0.28. Differences within a host missed by 0.14 eV, which is 90% of their mean size, though those over 0.2 eV had the right sign in 93% of pairs. The only three in oxides (Ga₂O₃ and ZnO) were all about 0.4 eV too shallow (34 to 71% of their depth). HSE06's gaps of GaN and AlN are 8% too narrow, and the other hybrids' 5 to 16% too wide. Oxides' gaps may be further off.", "relaxation_energies": "Missed. 20 were too large by 0.17 eV on average (53% of the measured mean), as an offset and not a factor, and the other hybrids' were larger still. In GaN about 0.07 eV of that comes from how the measured ones are defined. Changes within a host were good to 28%, and those over 0.1 eV had the right sign in 96% of pairs. Ten phonon energies were 37% too low, largely as they leave out the ions beyond the cell.", "light": "Missed. All 16 energies were too low, by 0.45 eV on average (17%; DD-r²SCAN's missed by 12% and HISS's by 11%) and by up to 1.3 in ZnO, though changes over 0.2 eV within a host all had the right sign. Ten widths in GaN were within 11% on average, but their order was unreliable.", "cross_sections": "Missed badly. 30 of 44 got a value. The 16 that release under three times their relaxation energy were off by a median factor of 10, and by up to 10⁵. The other 14 were off by a median factor of about 6,000, and by up to 10¹⁰ or more, nearly all too low, as were all 7 at attractive centres.", "barriers": "Missed. The cross-sections' own had a value for only 11, which missed by 0.02 eV on average, or as much as their size. Of the 16 classical barriers on the curves, 8 were under 0.1 eV, and the rest were 0.12 to 2.3 eV. So a high barrier or a small cross-section here doesn't show that the real capture is slow."}, "known_error": "A random sample, of 69 levels of 25 defects, was repeated in HSE06 in a cell about twice as large, at one k-point. In gaps over 2 eV the levels moved by 0.3% of the gap on average, the relaxation energies by 1.5% of their mean and the barriers by 5% of theirs. In narrower gaps those were 1.3%, 7% and 27%, the last mostly in a few cases. Cross-sections typically moved under twofold, but at worst by over 10⁵ (in Ge). By the later, fuller set of those repeats, about one in nine distances between the minima, and one in seven Huang–Rhys factors, moved by 10% or more. Searching 26 crossings in all coordinates changed their barriers by about 20% of their mean, and lowered 5 by over 0.1 eV. In a small cell, VASP's HSE06 repeated 172 sums of the two relaxation energies to 0.3% of their mean in the wider gaps, and to 0.5% in the narrower. In one more it ended in another electronic state, and was 55% higher. A barrier that rests on an extended curve is rough. Searching 61 defects again, with three times the random moves, found a lower state at 7 of their 183 stable charges (4%).", "definitions": "Q is the mass-weighted distance along the straight line from the higher charge's minimum (x = 0) to the lower's (x = 1). A charge's relaxation energy is its energy at the other's structure above its own minimum. Its phonon energy is from the cell's curvature along Q about that minimum, and its Huang–Rhys factor counts the phonons in its relaxation. A barrier on the curves is the least classical energy at which the two states meet, with the carrier at its band's edge. Tunnelling or a crossing off the line can make a real activation energy far lower, and a repulsive centre's field adds to it. Marcus's is (released − λ)²/4λ, for the mean relaxation energy λ, where the two are within twofold. A capture is inverted if it releases more than the final charge's relaxation energy. Light's energies are vertical ones, between the level and that band's edge. They're given where they lie in the gap and both charges keep the carrier on the defect, and don't show that it glows. A width is at half height, for a Gaussian. It takes one vibration along the line for all those in the cell, and so is narrower than they would give wherever soft and stiff ones both take part. A cross-section is for direct capture by many phonons alone, into one final structure, and is the coefficient over √(3kT/m), with the density-of-states mass. It leaves out capture through excited or hydrogen-like states, other vibrations, Auger capture and light, so a real one can be far larger. The carrier is taken to be in its band, though many oxides trap holes by themselves. A host's atom between the sites, with an empty site beside it, has sometimes just swung aside by about 1 Å, with its bonds whole. A small v is a vacancy.", "notes_with_values_in_HSE06_unless_they_name_another_method": ["Some of these results are doubtful; see the notes after them."], "band_gap_eV": {"HSE06": 3.21, "DD-r²SCAN": 3.69, "HISS": 4.06, "r²SCAN": 2.36}, "level_above_valence_band_eV": {"HSE06": 1.08, "DD-r²SCAN": 1.32, "HISS": 1.45, "r²SCAN": 0.59}, "distance_between_the_minima_u½Å": {"HSE06": 2.88, "DD-r²SCAN": 2.93, "HISS": 3.12, "r²SCAN": 2.61}, "longest_move_of_an_atom_Å": {"HSE06": 0.24, "DD-r²SCAN": 0.25, "HISS": 0.28, "r²SCAN": 0.21}, "part_of_each_relaxation_energy_from_ions_beyond_the_cell_eV": 0.14, "states": [{"charge": 1, "net_spin_μB": 1, "structure_in_HSE06": "One P lies 0.89 Å from a 4-fold site of N, with 1 N at 1.74 Å, 1 Li at 2.28 Å and 2 Ga at 2.32 to 2.34 Å. One Li lies 0.99 Å from a 4-fold site of Ga, with 3 N at 1.88 to 2.00 Å, 1 P at 2.28 Å and 3 Ga at 2.49 to 2.72 Å. Those two atoms are 2.28 Å apart. Of the host's other atoms, these have drawn apart: N–Ga from 1.95 to 2.70 Å.", "relaxation_energy_eV": {"HSE06": 0.69, "DD-r²SCAN": 0.73, "HISS": 0.86, "r²SCAN": 0.54}, "phonon_energy_meV": {"HSE06": 25, "DD-r²SCAN": 25, "HISS": 26, "r²SCAN": 24}, "Huang_Rhys_factor": {"HSE06": 24.0, "DD-r²SCAN": 25.0, "HISS": 30.0, "r²SCAN": 18.0}}, {"charge": 0, "net_spin_μB": 0, "structure_in_HSE06": "One P lies 0.70 Å from a 4-fold site of N, with 1 N at 1.88 Å, 1 Li at 2.25 Å and 3 Ga at 2.26 to 2.55 Å. One Li lies 0.82 Å from a 4-fold site of Ga, with 3 N at 1.88 to 1.95 Å, 1 P at 2.25 Å and 2 Ga at 2.59 to 2.65 Å. Those two atoms are 2.25 Å apart. Of the host's other atoms, these have drawn apart: N–Ga from 1.95 to 2.61 Å.", "relaxation_energy_eV": {"HSE06": 0.81, "DD-r²SCAN": 0.84, "HISS": 0.92, "r²SCAN": 0.7}, "phonon_energy_meV": {"HSE06": 27, "DD-r²SCAN": 28, "HISS": 28, "r²SCAN": 27}, "Huang_Rhys_factor": {"HSE06": 26.0, "DD-r²SCAN": 27.0, "HISS": 29.0, "r²SCAN": 22.0}}], "electron_capture": {"reaction": "Li_Ga–P_N(+1) + e⁻ → Li_Ga–P_N(0)", "centre": "attractive", "energy_released_eV": {"HSE06": 2.13, "DD-r²SCAN": 2.37, "HISS": 2.61, "r²SCAN": 1.77}, "Marcus's_barrier_eV": {"HSE06": 0.64, "DD-r²SCAN": 0.8, "HISS": 0.82, "r²SCAN": 0.54}, "emitted_light_eV": {"HSE06": 1.33, "DD-r²SCAN": 1.53, "HISS": 1.68, "r²SCAN": 1.07}, "its_width_at_0_K_eV": {"HSE06": 0.41, "DD-r²SCAN": 0.41, "HISS": 0.42, "r²SCAN": 0.4}, "absorbed_light_that_frees_the_carrier_eV": {"HSE06": 2.83, "DD-r²SCAN": 3.1, "HISS": 3.47, "r²SCAN": 2.31}, "doubts_on_the_cross_section": "The coupling along the line is very weak, as it is where symmetry forbids it, so other vibrations, or a band just past the edge, may carry the capture. An attractive centre often captures much faster through its hydrogen-like states.", "direct_multiphonon_cross_section_at_300_K_cm²": {"HSE06": 4.2e-23, "DD-r²SCAN": 1.2e-24, "HISS": "under 1e-24", "r²SCAN": 2e-21}, "in_HSE06": {"coupling_eV_per_u½Å": 0.0006, "coupling_taken_at": "Li_Ga–P_N(0)", "Sommerfeld_factor_at_300_K": 7.4, "coefficient_at_300_K_cm³_per_s": 1.1e-15, "cross_section_cm²": {"150 K": 4.8e-24, "450 K": 3.2e-22}, "its_activation_energy_near_300_K_eV": 0.12}}, "hole_capture": {"reaction": "Li_Ga–P_N(0) + h⁺ → Li_Ga–P_N(+1)", "centre": "neutral", "energy_released_eV": {"HSE06": 1.08, "DD-r²SCAN": 1.32, "HISS": 1.45, "r²SCAN": 0.59}, "barrier_rests_on_an_extended_curve_in": "DD-r²SCAN, HISS and r²SCAN", "barrier_on_the_curves_eV": {"HSE06": 0.09, "r²SCAN": 0.0}, "Marcus's_barrier_eV": {"HSE06": 0.04, "DD-r²SCAN": 0.09, "HISS": 0.09, "r²SCAN": 0.0}, "emitted_light_eV": {"HSE06": 0.39, "DD-r²SCAN": 0.59, "HISS": 0.59, "r²SCAN": 0.05}, "its_width_at_0_K_eV": {"DD-r²SCAN": 0.36, "HISS": 0.39}, "absorbed_light_that_frees_the_carrier_eV": {"HSE06": 1.89, "DD-r²SCAN": 2.16, "HISS": 2.37, "r²SCAN": 1.29}, "doubts_on_the_cross_section": "A value over 3.2e-14 cm² passes what s-wave scattering allows at 300 K, so it only shows that the capture is very fast.", "direct_multiphonon_cross_section_at_300_K_cm²": {"HSE06": 5.8e-15, "DD-r²SCAN": 8.2e-16, "HISS": 1.5e-15, "r²SCAN": 3.5e-14}, "its_range_among_the_hybrids_in_decades": 0.8, "in_HSE06": {"coupling_eV_per_u½Å": 0.035, "coupling_taken_at": "Li_Ga–P_N(+1)", "Sommerfeld_factor_at_300_K": 1.0, "coefficient_at_300_K_cm³_per_s": 5.8e-08, "cross_section_cm²": {"150 K": 5.4e-15, "450 K": 6.7e-15}, "its_activation_energy_near_300_K_eV": 0.01}}, "agreement_between_methods": {"the_level_lies": {"in the gap's lower half": "HSE06, DD-r²SCAN, HISS and r²SCAN"}, "the_lower_barrier_on_the_curves_is": {"the hole's": "HSE06, DD-r²SCAN, HISS and r²SCAN"}, "the_electron's_capture_is": {"inverted": "HSE06, DD-r²SCAN, HISS and r²SCAN"}, "the_hole's_capture_is": {"inverted": "HSE06, DD-r²SCAN, HISS and r²SCAN"}, "range_of_λ_among_the_hybrids_as_percent_of_its_mean": 18}, "atoms_in_HSE06": {"orbital_that_takes_the_carrier": "By Löwdin's projections at x = 0.5 and one k-point, which can make like atoms differ, it has 40% on P1 (mostly p), 8% on N2 (mostly p), 7% on N3 (mostly p), 6% on Ga5 (mostly p) and 6% on N1 (mostly p), and 4% on the half of the atoms that is furthest from the defect.", "bonds_and_near_distances_that_change_most_Å_from_+1_to_0": ["Ga5–P1 2.940 → 2.553", "N1–P1 1.745 → 1.883", "Ga4–Li1 2.716 → 2.825", "Ga3–Li1 2.493 → 2.589", "Ga5–N4 1.896 → 1.969", "Ga2–P1 2.335 → 2.266"], "columns": "atom | place at x = 0, in Å from the defect's middle | move to x = 1, in Å | moments at x = 0 and 1, in μB | Bader charges likewise", "nearest_atoms": ["P1 | 0.70 -0.73 -0.53 | 0.19 -0.01 -0.02 | 0.42 0.00 | 0.17 -0.29", "Li1 | -0.70 0.73 0.53 | 0.22 -0.02 -0.03 | 0.02 0.00 | 0.85 0.85", "N1 | -1.04 -0.86 -0.64 | 0.04 0.04 0.04 | 0.07 0.00 | -1.81 -1.69", "N2 | 0.00 0.18 2.18 | -0.01 0.02 0.06 | 0.08 0.00 | -1.71 -1.74", "N3 | -0.03 2.13 -0.59 | 0.00 0.06 -0.01 | 0.06 0.00 | -1.70 -1.73", "Ga1 | 1.53 -2.77 0.22 | 0.01 -0.01 -0.04 | 0.04 0.00 | 1.51 1.50", "Ga2 | 1.52 -0.69 -2.71 | 0.01 -0.05 -0.01 | 0.04 0.00 | 1.52 1.51", "Ga3 | -1.58 3.02 0.07 | 0.00 0.00 0.00 | 0.01 0.00 | 1.66 1.67", "Ga4 | -3.35 0.28 0.16 | 0.10 -0.02 -0.01 | 0.01 0.00 | 1.60 1.61", "Ga5 | 3.34 0.33 0.20 | -0.23 -0.04 -0.03 | 0.03 0.00 | 1.59 1.55", "N4 | 4.72 -0.74 -0.54 | -0.07 0.02 0.02 | 0.00 0.00 | -1.67 -1.67"]}, "curves_in_HSE06": {"columns": "x | Q in u½Å | the cell's energy in eV above its own minimum, of Li_Ga–P_N(+1) | of Li_Ga–P_N(0). Brackets mark a point that the curve leaves out, as one charge's electrons are changing their state there or before it, and a dash one that wasn't obtained.", "points": ["-1.93 | -5.55 | 2.617 | (5.260)", "-1.45 | -4.17 | 1.416 | 3.730", "-0.97 | -2.81 | 0.615 | 2.454", "-0.49 | -1.41 | 0.150 | 1.426", "0.00 | 0.00 | 0.000 | 0.662", "0.25 | 0.72 | 0.037 | 0.380", "0.50 | 1.44 | 0.144 | 0.173", "0.75 | 2.16 | 0.317 | 0.045", "1.00 | 2.88 | 0.551 | 0.000", "1.45 | 4.17 | 1.097 | 0.160", "1.85 | 5.33 | (1.734) | 0.635", "2.22 | 6.40 | – | 1.443", "2.57 | 7.42 | – | 2.652"]}, "host_crystal": {"primitive_cell_Å": ["3.1839 0.0000 0.0000", "-1.5920 2.7574 0.0000", "0.0000 0.0000 5.1846"], "supercell_matrix": [[3, -1, 1], [-2, -3, 2], [1, -2, -2]], "nearest_image_Å": 12.6, "means_over_directions_in_r²SCAN": {"optical_permittivity": 5.43, "static_permittivity": 9.95, "mean_longitudinal_optical_phonon_meV": 91}, "masses_of_one_band_and_valley_in_HSE06": {"electron": {"density_of_states": 0.2, "harmonic_mean": 0.2}, "hole": {"density_of_states": 1.4, "harmonic_mean": 0.51}}}, "notes_on_the_results": {"notes_with_values_in_HSE06_unless_they_name_another_method": ["Li_Ga–P_N(+1) is never the lowest charge (a negative U), by at least 0.38 eV: +2 and -1 are equal at 1.34 eV from the valence band's edge.", "Li_Ga–P_N(0) is never the lowest charge (a negative U), by at least 0.12 eV: +2 and -1 are equal at 1.34 eV from the valence band's edge."]}, "run_times": ["HSE06 relaxation and search for lower electronic states in our DFT code, 3 runs (156 atoms): 24 to 26 s each on one H100.", "HSE06 in our DFT code: both charges' relaxations, the points of both curves, and the searches for lower electronic states (156 atoms): 154 s on one H100.", "HSE06 relaxation of the perfect supercell, and band edges in the primitive cell, in our DFT code (156 atoms): 19 s on one H200.", "HSE06 electron–phonon couplings with the band edges in our DFT code (156 atoms): 127 s on one H100.", "DD-r²SCAN in our DFT code: both charges' relaxations, the points of both curves, and the searches for lower electronic states (156 atoms): 210 s on one H100.", "DD-r²SCAN relaxation of the perfect supercell, and band edges in the primitive cell, in our DFT code (156 atoms): 17 s on one H200.", "HISS in our DFT code: both charges' relaxations, the points of both curves, and the searches for lower electronic states (156 atoms): 212 s on one H100.", "HISS relaxation of the perfect supercell, and band edges in the primitive cell, in our DFT code (156 atoms): 28 s on one H200.", "r²SCAN in our DFT code: both charges' relaxations, the points of both curves, and the searches for lower electronic states (156 atoms): 993 s on 32 vCPUs (AMD EPYC 9755).", "r²SCAN relaxation of the perfect supercell, and band edges in the primitive cell, in our DFT code (156 atoms): 12 s on one H200."]}